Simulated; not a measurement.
{"title": "an adsorbed AlCl taking Cl from the terrace, and leaving as AlCl₂, on NiAl(110) with 6 Cl on the cell's terrace", "sort": "a metal adatom's uptake of a ligand, and its desorption", "process": "chemical etching, by neutral molecules or atoms in a vacuum, with no ions, light or solvent", "equation": "*AlCl + *Cl → AlCl₂(g)", "notation": "A star marks an atom or group that is bound to the metal, and (g) one molecule in the gas. The adatom is written with every ligand that touches it, whether or not that also touches the terrace.", "surface": "NiAl(110), with one Al adatom as *AlCl, and 6 further Cl on the terrace in each cell (6.5 per nm²). A learned potential relaxed 240 arrangements, and DFT 3 of the lowest that have just those ligands on the adatom, a further Cl near it and a whole terrace. The lowest that kept those ligands and the terrace in DFT is used, and another form may be lower.", "series": [{"series": "A metal's adatom takes a ligand from the terrace and desorbs (the element that it takes: Cl; the atoms of that element that it already has: 1; its other ligands, which are O atoms: 0; the atoms of that element on the cell's terrace: 6)", "what_changes": "the metal and its face", "here": "Al on NiAl(110)"}, {"series": "A metal's adatom takes a ligand from the terrace and desorbs (the metal and its face: Al on NiAl(110); the element that it takes: Cl; its other ligands, which are O atoms: 0; the atoms of that element on the cell's terrace: 6)", "what_changes": "the atoms of that element that it already has", "here": 1}, {"series": "A metal's adatom takes a ligand from the terrace and desorbs (the metal and its face: Al on NiAl(110); the element that it takes: Cl; the atoms of that element that it already has: 1; its other ligands, which are O atoms: 0)", "what_changes": "the atoms of that element on the cell's terrace", "here": 6}], "method": {"slab": "The slab was cut from the bulk crystal, with 4 atomic layers. The lowest 2 are held at the bulk's places. For this record DFT relaxed all but the 32 held atoms of the slab's 72 (Al₃₃Ni₃₂Cl₇), in a periodic cell of 11.43 by 9.90 Å at 125° (0.92 nm²) that is 22.5 Å high.", "dft": "Plane-wave PAW DFT, with a cutoff of 510 eV (around which the plane waves fade out), a 3×3 mesh of k-points centred on Γ, Gaussian smearing of 0.2 eV and a dipole correction. Each gas is one molecule in a box, at the same cutoff. Structures were converged on r²SCAN+rVV10's own forces, to 0.03 eV/Å unless a doubt says otherwise, by our optimiser, in which a learned potential only chooses the next point. Each energy is then a single point with a search for lower electronic states, magnetic ones included. The values in rev-vdW-DF2 and RPBE are such single points on r²SCAN+rVV10's structures, and not those methods' own minima or saddles. RPBE has no dispersion term, so can put a state that dispersion binds, as it does a large adsorbed molecule, far too high.", "search": "Paths were searched with the potential PET-MAD (PET-MAD-S 1.6, learned from r²SCAN without spin), with D3(BJ) added. From 8 choices of reacting atoms it relaxed 395 poses with the bonds half made, tried to climb from 30 of them to saddles, and drove the bonds from 40 other starts, and found 70 paths, repeats included. The choices were of these sorts: with Cl pulled along the terrace; with Cl pulled off the terrace. 2 of the lowest paths were then tried in DFT. The record gives the lowest, preferring those without side reactions. Each saddle has a negative curvature in DFT, and was followed down on both sides. A lower path, or another reaction altogether, may exist. Beside those counts, a second search from 63 new starts, with another learned potential, offered DFT one further path. Lastly, a learned potential tried 32 hops, turns and uptakes, in search of a lower route, with any minima that the terrace's symmetry or an exchange of like atoms relates taken as one. That gave none.", "zero_point_terms": "They are harmonic, from the vibrations of 9 atoms at and around the reacting bonds, with all the others held.", "warnings": "The optimiser's points go through the program's interface for dynamics, which can warn of a trajectory's energy whenever the search jumps to an unrelated structure. A real change of electronic state at a given structure shows against its single point, and is then listed as a doubt."}, "known_errors": ["This sort of step hasn't been checked against measurements. In a related check of 14 measured bonds of H, O, Cl and I atoms to metals, r²SCAN+rVV10 overbound by a mean 12% (28% in the four with a halogen), where RPBE erred by 5%.", "In 25 such steps whose site and path were searched again, from other seeds and harder, the barrier moved by a mean 0.09 eV (16%). It fell by 0.1 to 0.2 eV in four, and rose by 0.1 to 0.5 eV in six. ", "Energies are electronic ones, extrapolated to no smearing, with no zero-point, thermal or entropy terms and no spin–orbit coupling. They hold for this slab and coverage, and the slab's size wasn't varied for this case.", "The adatom stands for one that a step edge, an ion or earlier etching has supplied, and the cost of making it isn't included. Real metals often etch through a thicker reacted layer, or as dimers and trimers, which weren't calculated."], "doubts": ["The leaving molecule has an open shell, for which semilocal DFT without spin–orbit coupling is less sure. That bears only on the energies to the gas."], "reacting_bonds": {"mechanism_searched": "The adatom binds one more Cl, which may also stay bound to the terrace. The path ends at the adsorbed AlCl₂, if that has a minimum, and the desorption is then given only as an energy.", "bonds_to_form": ["Al65–Cl67"], "bonds_free_to_break_or_stay": ["Al63–Cl67", "Al57–Cl67", "Ni52–Cl67"]}, "outcome": "One saddle was found on the path. The step's largest rise is from the path's end to the products apart. At the path's end the new ligand is on 1 terrace atom.", "values": [{"quantity": "barrier", "definition": "The energy of the saddle less that of the surface before the step.", "eV": {"r²SCAN+rVV10": 0.11, "rev-vdW-DF2": 0.07, "RPBE": 0.02}, "agreement": "The slab's 2 methods with dispersion span 0.04 eV, or 36% of r²SCAN+rVV10's value.", "zero_point_term_to_add_eV": {"r²SCAN+rVV10": -0.01}}, {"quantity": "reverse barrier", "definition": "The energy of the saddle less that of the path's end.", "eV": {"r²SCAN+rVV10": 0.24, "rev-vdW-DF2": 0.26, "RPBE": 0.33}, "agreement": "The slab's 2 methods with dispersion span 0.02 eV, or 8% of r²SCAN+rVV10's value.", "zero_point_term_to_add_eV": {"r²SCAN+rVV10": -0.01}}, {"quantity": "largest rise", "definition": "Each method's own largest rise from one state to a later one, between the reactants and the products, among the states that it calculated. In r²SCAN+rVV10 it's from the path's end to the products apart.", "eV": {"r²SCAN+rVV10": 3.14, "rev-vdW-DF2": 2.87, "RPBE": 1.99}, "agreement": "The slab's 2 methods with dispersion span 0.27 eV, or 9% of r²SCAN+rVV10's value.", "zero_point_term_to_add_eV": {"r²SCAN+rVV10": -0.04}}, {"quantity": "reaction energy", "definition": "The energy of the products apart less that of the surface before the step. It's negative where the step releases energy. The surface after is the lowest of 6 relaxed forms.", "eV": {"r²SCAN+rVV10": 3.01, "rev-vdW-DF2": 2.68, "RPBE": 1.68}, "agreement": "The slab's 2 methods with dispersion agree on the sign, and span 0.33 eV, or 11% of r²SCAN+rVV10's value. RPBE, without dispersion, has the same sign as r²SCAN+rVV10.", "zero_point_term_to_add_eV": {"r²SCAN+rVV10": -0.04}}, {"quantity": "reaction energy before anything leaves", "definition": "The energy of the path's end less that of the surface before the step. The path's end may not be the adsorbed product's lowest form.", "eV": {"r²SCAN+rVV10": -0.13, "rev-vdW-DF2": -0.19, "RPBE": -0.31}, "agreement": "The slab's 2 methods with dispersion agree on the sign, and span 0.06 eV, or 46% of r²SCAN+rVV10's value. RPBE, without dispersion, has the same sign as r²SCAN+rVV10.", "zero_point_term_to_add_eV": {"r²SCAN+rVV10": 0.0}}, {"quantity": "desorption energy of what leaves", "definition": "The energy of the products apart less that of the path's end. It includes the surface's relaxation afterwards, and no barrier to it was searched for. The path's end may not be the adsorbed product's lowest form.", "eV": {"r²SCAN+rVV10": 3.14, "rev-vdW-DF2": 2.87, "RPBE": 1.99}, "agreement": "The slab's 2 methods with dispersion agree on the sign, and span 0.27 eV, or 9% of r²SCAN+rVV10's value. RPBE, without dispersion, has the same sign as r²SCAN+rVV10.", "zero_point_term_to_add_eV": {"r²SCAN+rVV10": -0.04}}, {"quantity": "reaction energy to the lowest adsorbed product found", "definition": "The energy of the lowest adsorbed product of a separate search, to which no path was calculated, less that of the surface before the step. In it the adatom is on 4 terrace atoms, and has Cl at 2.14 Å (clear of the terrace) and Cl at 2.15 Å (clear of the terrace).", "eV": {"r²SCAN+rVV10": -0.54, "rev-vdW-DF2": -0.47, "RPBE": -0.48}, "agreement": "The slab's 2 methods with dispersion agree on the sign, and span 0.07 eV, or 13% of r²SCAN+rVV10's value. RPBE, without dispersion, has the same sign as r²SCAN+rVV10."}, {"quantity": "desorption energy from the lowest adsorbed product found", "definition": "The energy of the products apart less that of this adsorbed product. No barrier to it was searched for.", "eV": {"r²SCAN+rVV10": 3.54, "rev-vdW-DF2": 3.16, "RPBE": 2.16}, "agreement": "The slab's 2 methods with dispersion agree on the sign, and span 0.38 eV, or 11% of r²SCAN+rVV10's value. RPBE, without dispersion, has the same sign as r²SCAN+rVV10."}], "rate_constants": {"about": "log₁₀ of rates in s⁻¹ over one saddle at one site, by harmonic transition-state theory. Each takes its method's energies, and r²SCAN+rVV10's quantum vibrations of the atoms that the zero-point terms cover, with those under 50 cm⁻¹ raised to that. The spread is that of the methods with dispersion. It isn't the whole error, since tunnelling, other paths, anharmonic motion and the other atoms' entropy are left out. None is given where a barrier is too low for the theory, or from a molecule that the method binds by under 3kT. They haven't been checked against measurements, and aren't rates of growth or etching.", "tables": [{"of": "From the surface before the step over the saddle. The products lie above this saddle, so the whole step can be far slower.", "rates": [{"celsius": 25, "log10_per_second": {"r²SCAN+rVV10": 10.7, "rev-vdW-DF2": 11.3, "RPBE": null}, "spread_in_decades": 0.6}, {"celsius": 250, "log10_per_second": {"r²SCAN+rVV10": 11.5, "rev-vdW-DF2": 11.8, "RPBE": null}, "spread_in_decades": 0.3}, {"celsius": 600, "log10_per_second": {"r²SCAN+rVV10": 11.9, "rev-vdW-DF2": 12.1, "RPBE": null}, "spread_in_decades": 0.2}]}, {"of": "Backwards from the path's end over the saddle.", "rates": [{"celsius": 25, "log10_per_second": {"r²SCAN+rVV10": 8.5, "rev-vdW-DF2": 8.1, "RPBE": 7.0}, "spread_in_decades": 0.4}, {"celsius": 250, "log10_per_second": {"r²SCAN+rVV10": 10.2, "rev-vdW-DF2": 10.0, "RPBE": 9.4}, "spread_in_decades": 0.2}, {"celsius": 600, "log10_per_second": {"r²SCAN+rVV10": 11.1, "rev-vdW-DF2": 11.0, "RPBE": 10.7}, "spread_in_decades": 0.1}]}]}, "notes": ["In the surface after the step the other adsorbed Cl atoms are in the lowest arrangement that was relaxed for this record, so the energies to the gas include their rearranging."], "states": {"about": "All of these are r²SCAN+rVV10's, unless a key names another method. An atom's number is its place in the cell, and a bonded neighbour is any atom within about 1.3 times the sum of the covalent radii, which at a saddle can be a mere contact. Energies count from the surface before the step, with any arriving gas far away. An imaginary wavenumber is from DFT's curvature along a direction that the optimiser's model gave, so its size is a lower limit. Atoms' moments are Hirshfeld's. Where a molecule has no bound empty level, its LUMO is a state of its box. A d band's centre is taken from 10 eV below the Fermi level to 5 eV above. The dipole is the whole cell's, and is positive where its positive end is on top.", "in_order": [{"state": "the surface before the step", "is": "a minimum", "energy_eV": 0.0, "lengths_Å": {"Al65–Cl67": 3.37, "Al63–Cl67": 2.55, "Al57–Cl67": 2.54, "Ni52–Cl67": 2.32}, "bonded_neighbours_Å": {"Ni52": "Cl67 2.32, Al44 2.36, Al42 2.37, Al58 2.48, Al63 2.48, Al60 2.51, Al57 2.53, Ni37 2.64, Ni36 2.75", "Al57": "Ni51 2.47, Ni49 2.50, Ni54 2.51, Ni36 2.52, Ni52 2.53, Ni38 2.54, Cl70 2.52, Cl67 2.54, Al63 2.83, Al59 2.91, Al41 2.95, Al44 3.01", "Al63": "Ni50 2.42, Ni55 2.45, Ni36 2.45, Ni34 2.47, Ni52 2.48, Ni49 2.53, Cl67 2.55, Al65 2.74, Al61 2.79, Al57 2.83, Al42 2.86, Al47 2.96", "Al65": "Cl66 2.08, Ni55 2.34, Ni49 2.34, Al62 2.74, Al63 2.74", "Cl67": "Ni52 2.32, Al57 2.54, Al63 2.55"}, "bader_charges_e": {"Ni52": -1.51, "Al57": 1.96, "Al63": 1.91, "Al65": 1.78, "Cl67": -0.74}, "work_function_eV": 5.13, "d_band_centres_from_the_fermi_level_eV": {"Ni52": -2.0}, "dipole_e_Å": -0.05}, {"state": "the path's start", "is": "a minimum", "energy_eV": 0.0, "lengths_Å": {"Al65–Cl67": 3.37, "Al63–Cl67": 2.55, "Al57–Cl67": 2.54, "Ni52–Cl67": 2.33}}, {"state": "the saddle", "is": "a saddle", "energy_eV": 0.11, "lengths_Å": {"Al65–Cl67": 2.71, "Al63–Cl67": 2.41, "Al57–Cl67": 2.92, "Ni52–Cl67": 2.69}, "angles_deg": {"Al63–Cl67–Al65": 62, "Al57–Cl67–Al65": 82, "Ni52–Cl67–Al65": 115}, "imaginary_wavenumber_per_cm": 105, "bonded_neighbours_Å": {"Ni52": "Al44 2.35, Al42 2.38, Al63 2.45, Al57 2.49, Al58 2.51, Al60 2.52, Ni37 2.70, Ni36 2.72, Ni54 2.76", "Al57": "Ni51 2.45, Ni54 2.48, Ni36 2.49, Ni38 2.49, Ni52 2.49, Ni49 2.50, Cl70 2.51, Al63 2.86, Al41 2.88, Al59 2.89, Al44 2.98", "Al63": "Cl67 2.41, Ni50 2.41, Ni55 2.44, Ni52 2.45, Ni36 2.46, Ni34 2.46, Ni49 2.56, Al65 2.67, Al61 2.79, Al42 2.84, Al57 2.86, Al47 2.97", "Al65": "Cl66 2.09, Cl67 2.71, Ni49 2.33, Ni55 2.42, Al63 2.67, Al62 2.86", "Cl67": "Al63 2.41, Al65 2.71"}, "bader_charges_e": {"Ni52": -1.6, "Al57": 1.89, "Al63": 1.99, "Al65": 1.87, "Cl67": -0.79}, "work_function_eV": 5.18, "dipole_e_Å": -0.08}, {"state": "the path's end", "is": "a minimum", "energy_eV": -0.13, "lengths_Å": {"Al65–Cl67": 2.22, "Al63–Cl67": 2.52, "Al57–Cl67": 3.83, "Ni52–Cl67": 3.77}, "bonded_neighbours_Å": {"Ni52": "Al44 2.33, Al42 2.35, Al63 2.44, Al57 2.48, Al58 2.49, Al60 2.52, Ni37 2.67, Ni36 2.75, Ni54 2.75", "Al57": "Ni54 2.47, Ni49 2.47, Ni51 2.48, Ni52 2.48, Ni38 2.50, Ni36 2.52, Cl70 2.54, Al63 2.77, Al41 2.89, Al59 2.93, Al44 2.97", "Al63": "Ni50 2.41, Ni52 2.44, Ni55 2.51, Ni49 2.52, Ni34 2.55, Ni36 2.59, Cl67 2.52, Al65 2.73, Al57 2.77, Al61 2.83, Al42 2.94, Al47 3.10", "Al65": "Cl66 2.11, Cl67 2.22, Ni49 2.35, Ni55 2.57, Al63 2.73, Al62 2.87", "Cl67": "Al65 2.22, Al63 2.52"}, "bader_charges_e": {"Ni52": -1.88, "Al57": 1.8, "Al63": 1.91, "Al65": 2.02, "Cl67": -0.86}, "work_function_eV": 5.26, "dipole_e_Å": -0.11}, {"state": "the surface after the step", "is": "a minimum", "bonded_neighbours_Å": {"Ni52": "Al44 2.35, Al42 2.35, Al57 2.44, Al63 2.48, Al58 2.48, Al60 2.50, Ni37 2.71, Ni36 2.77", "Al57": "Ni52 2.44, Ni54 2.47, Ni49 2.48, Ni51 2.52, Ni38 2.52, Ni36 2.56, Cl70 2.50, Al63 2.75, Al59 2.92, Al41 2.94, Al44 2.94", "Al63": "Ni49 2.42, Ni50 2.44, Ni55 2.46, Ni52 2.48, Ni34 2.57, Ni36 2.58, Al57 2.75, Al61 2.84, Al42 2.97, Al47 2.98"}, "bader_charges_e": {"Ni52": -1.86, "Al57": 1.78, "Al63": 1.59}, "work_function_eV": 4.87, "dipole_e_Å": 0.08}, {"state": "the leaving gas", "is": "a molecule of AlCl₂", "lengths_Å": {"Al65–Cl67": 2.1}, "bonded_neighbours_Å": {"Al65": "Cl67 2.10, Cl66 2.10", "Cl67": "Al65 2.10"}, "bader_charges_e": {"Al65": 1.65, "Cl67": -0.82}, "moments_muB": {"molecule": 1.0, "Al65": 0.79}, "homo_lumo_gap_eV": {"r²SCAN+rVV10": 2.35}}]}, "structures": {"about": "Positions in Å of the reacting groups and the atoms that hold them, with the vacuum along +z. The minima and saddles are r²SCAN+rVV10's. The slab is periodic in its plane, so two bonded atoms may be printed a cell apart.", "the path's start": "Ni49 2.78 4.00 11.94; Ni52 2.87 8.12 11.88; Ni55 0.07 4.08 11.94; Al57 4.24 6.02 12.19; Al62 1.44 1.96 12.06; Al63 1.42 6.12 12.07; Al65 1.43 4.04 13.85; Cl66 1.44 4.04 15.93; Cl67 2.79 7.11 13.97", "the saddle": "Ni49 2.79 3.98 11.91; Ni52 2.90 8.07 11.88; Ni55 0.11 4.08 11.96; Al57 4.26 5.99 12.11; Al62 1.43 1.96 12.11; Al63 1.41 6.14 12.06; Al65 1.58 4.20 13.89; Cl66 1.50 3.78 15.93; Cl67 2.36 6.78 14.18", "the path's end": "Ni49 2.76 4.05 11.92; Ni52 2.89 8.11 11.83; Ni55 0.13 4.06 11.95; Al57 4.22 6.03 12.11; Al62 1.42 1.98 12.10; Al63 1.45 6.18 12.21; Al65 1.67 4.12 14.00; Cl66 2.11 2.96 15.71; Cl67 1.42 6.20 14.74"}, "run_times": ["search for an adatom's site with the learned potential PET-MAD and D3(BJ), 2 runs (72 atoms): 530 to 539 s each on 16 vCPUs (AMD EPYC).", "r²SCAN+rVV10 relaxation, with the learned potential PET-MAD choosing the steps, 13 runs (69 to 72 atoms): 72 to 203 s each on 16 vCPUs (AMD EPYC, Intel Xeon).", "r²SCAN+rVV10 single point, with a search for lower electronic states, 16 runs (69 to 72 atoms): 280 to 746 s each on 16 vCPUs (AMD EPYC, Intel Xeon, Intel Xeon Platinum 8488C).", "r²SCAN+rVV10 relaxations of a molecule in the DFT code, from several shapes and spins (3 atoms): 204 s on 8 vCPUs (AMD EPYC).", "starts for a second search with the learned potential PET-MAD and D3(BJ), 2 runs (72 atoms): 211 to 224 s each on 8 vCPUs (AMD EPYC, Intel Xeon).", "searches for saddles and their ends with a learned potential, and not DFT, 7 runs (72 atoms): 2 to 28 s each on one shared H100.", "single points on a second search's paths with the learned potential PET-MAD and D3(BJ), 2 runs (72 atoms): 56 to 77 s each on 4 vCPUs (AMD EPYC).", "search for the step's paths with the learned potential PET-MAD and D3(BJ), 2 runs (72 atoms): 924 to 1,078 s each on 16 vCPUs (AMD EPYC, Intel Xeon).", "r²SCAN+rVV10 search for saddles and their ends in the DFT code, with the learned potential PET-MAD choosing the steps (72 atoms): 521 s on 16 vCPUs (AMD EPYC).", "relaxations with the learned potential PET-MAD and D3(BJ) (69 atoms): 445 s on 8 vCPUs (AMD EPYC).", "r²SCAN+rVV10 relaxation of a molecule in the DFT code, with the learned potential PET-MAD choosing the steps, 2 runs (3 atoms): 32 to 44 s each on 8 vCPUs (AMD EPYC, Intel Xeon).", "r²SCAN+rVV10 single point of a molecule in the DFT code, with a search for lower electronic states, 2 runs (3 atoms): 33 to 38 s each on 8 vCPUs (AMD EPYC, Intel Xeon).", "rev-vdW-DF2 single point of a molecule in the DFT code, with a search for lower electronic states (3 atoms): 33 s on 8 vCPUs (AMD EPYC).", "RPBE single point of a molecule in the DFT code, with a search for lower electronic states (3 atoms): 14 s on 8 vCPUs (AMD EPYC).", "rev-vdW-DF2 single point, with a search for lower electronic states, 2 runs (72 atoms): 132 to 204 s each on 16 vCPUs (AMD EPYC).", "RPBE single point, with a search for lower electronic states, 2 runs (72 atoms): 153 to 180 s each on 16 vCPUs (AMD EPYC, Intel Xeon).", "rev-vdW-DF2 single points on 3 structures in the DFT code, with a search for lower electronic states (72 atoms): 637 s on 16 vCPUs (AMD EPYC).", "RPBE single points on 3 structures in the DFT code, with a search for lower electronic states (72 atoms): 738 s on 16 vCPUs (AMD EPYC).", "r²SCAN+rVV10 force constants by finite differences in the DFT code, 4 runs (69 to 72 atoms): 728 to 1,057 s each on 16 vCPUs (AMD EPYC, Intel Xeon).", "r²SCAN+rVV10 force constants by finite differences in the DFT code (3 atoms): 135 s on 8 vCPUs (AMD EPYC).", "relaxations with a learned potential, and not DFT (72 atoms): 1 s on one shared H100."]}